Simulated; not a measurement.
{"material": "amorphous SiO₂/largely crystalline HfO₂ with an oxide layer of Sm", "family": "dipole layers between amorphous silica and largely crystalline hafnia", "design": {"dopant": "Sm", "codopant": null, "share": 50}, "added_cations_1e14_per_cm2": {"Sm": 7.26}, "method": "Learned potentials made this structure. NEP89 quenched the two films, and PET-MAD relaxed them, and then, with every mass set to 25 u, melted the middle of the stack at 5000 K, held it at 3200 K for 4.5 ps, cooled it to 1400 K in 9 ps and then to 100 K, and relaxed it. r²SCAN in our DFT code at 500 eV (PAW, Γ point, dipole correction) then relaxed it for up to 12 steps, towards 0.12 eV/Å. Atoms tagged 0 stayed where the potentials put them, and those tagged 2 moved as one body. The undoped stacks' and crystalline oxides' values were calculated beforehand in our DFT code, with the same PAW files. A threshold shift is the vacuum step of a blank, which is the same stack with a layer of HfO₂, less this stack's. The learned potential is poor for open 4f shells, so it melted Y in place of Sm, and only the DFT relaxation tells the two apart. There Sm is trivalent, with its 4f electrons held in the core, so their levels are left out of the gap.", "check_against_measurements": "This method missed its check: for six elements, differences between mean shifts were 0.32 V off, where 0.25 was allowed and predicting no change gives 0.44. That supports a large change's direction, and not its size. The other quantities are unchecked. No measured shift was compared for Sm.", "limits": "There is no silicon channel, gate metal or fixed charge, and the layer was put at the interface by hand. The potentials have no explicit long-range electrostatics. PET-MAD's energies favour large dipoles more than r²SCAN's do, so it probably exaggerates differences between layers. The slab's free faces can set its gap. The melt's height is fixed by an assumed volume for each oxide, which the added thickness mostly repeats.", "note": "This is one small glass. Its step scatters from glass to glass by 0.6 to 1.2 V, depending on the layer, so only the mean of many is a prediction. A state's shares are as our DFT code divides it among the atoms, and another division would give other shares.", "caution": "Some of these results are doubtful; see the notes after them.", "zero_of_the_shifts": "The blank only adds HfO₂ to HfO₂, which should shift nothing, yet its vacuum step lies 0.26 ± 0.05 V from that of the stack with no layer, for an unknown cause. So the zero of these shifts is unsure by about that much, and those from the blank were mostly more negative than the measured ones.", "threshold_shift_of_all_cells_V": {"mean": -0.612, "standard_error": 0.08, "cells": 127, "mean_from_the_stack_with_no_layer": -0.344}, "r2SCAN": {"vacuum_step_hafnia_less_silica_eV": -1.329, "slab_gap_eV": 4.369, "highest_filled_state_shares": {"O": 0.96, "Si": 0.02, "Hf": 0.0, "Sm": 0.02}, "lowest_empty_state_shares": {"O": 0.57, "Si": 0.02, "Hf": 0.24, "Sm": 0.17}, "threshold_shift_V": -0.06, "largest_force_left_eV_per_angstrom": 0.434, "dopants": {"Sm": {"effective_coordination_number": 5.44, "oxygen_bond_angstrom": 2.321, "share_of_its_oxygens_on_Si": 0.41, "share_of_its_oxygens_on_Hf": 0.65}}, "Si_O_Si_bridges": 42, "oxygens_on_one_Si": 12, "O_O_bonds": 0}, "structure_from_the_learned_potentials": {"cell_angstrom": [10.5, 10.5, 29.0], "elements": "O O O Si O O Si Si O O O O O O Si O O Si Si O O O Si O O Si Si Si Si O O O Si Si O O O O O O O O O Si O Si O O O O O O Si Si Si O Si O Si O Si O O Si O Si Si O O O O O O O Hf O O O Hf O O O Hf O O O O Hf Hf Hf O Hf Hf Hf O Hf Hf O Hf O Hf Hf O O O Hf Hf O O O O O Hf O O O Hf O O O Hf Hf O Hf O Hf Hf O O O O O O O O O Hf O O O O O O O Sm O O O Sm Sm O Sm O O O Sm Sm O O Sm O O Sm O", "tags": "00101011101100111000011000001111010101111000110011001100011111110000110021212221121112122211212111211121221221111212221222212111111222112222121211111111111111111111", "positions_angstrom": [[1.993, 1.491, 8.76], [4.124, 2.274, 7.363], [2.55, 7.118, 11.805], [9.264, 4.665, 5.839], [8.813, 9.108, 9.996], [5.684, 2.677, 5.332], [4.744, 9.709, 9.428], [4.192, 1.974, 10.909], [4.196, 0.495, 10.228], [8.797, 4.752, 7.393], [8.855, 6.724, 14.071], [0.941, 8.331, 9.949], [2.145, 7.383, 7.823], [10.11, 0.345, 8.516], [6.413, 5.596, 10.449], [7.839, 0.981, 10.025], [3.565, 3.062, 9.827], [0.971, 0.713, 7.753], [4.201, 2.12, 5.757], [4.209, 0.537, 5.395], [8.827, 8.846, 5.848], [3.568, 1.928, 12.425], [8.662, 10.456, 9.091], [0.707, 1.694, 6.47], [6.186, 9.282, 5.828], [2.077, 8.446, 6.591], [9.853, 7.606, 6.158], [4.667, 9.713, 6.216], [2.742, 1.732, 13.85], [4.697, 8.212, 12.487], [8.222, 2.608, 11.891], [6.644, 4.562, 9.174], [0.854, 7.152, 8.788], [9.573, 3.194, 10.965], [7.365, 2.613, 7.462], [4.866, 6.169, 10.625], [4.688, 10.034, 7.805], [3.832, 8.446, 9.891], [9.924, 4.478, 11.85], [0.888, 5.98, 9.939], [2.355, 9.501, 15.918], [10.065, 7.369, 7.785], [2.804, 2.816, 5.184], [7.881, 3.848, 8.38], [3.66, 1.154, 15.158], [7.116, 1.496, 11.404], [1.689, 9.894, 7.195], [1.978, 3.761, 7.461], [0.066, 1.951, 11.144], [7.296, 6.881, 9.903], [3.549, 8.567, 5.915], [7.71, 10.076, 7.852], [4.07, 7.472, 11.179], [3.189, 0.238, 16.47], [2.926, 2.761, 8.33], [8.186, 3.61, 5.166], [1.425, 3.113, 6.076], [6.202, 9.269, 10.087], [9.2, 7.943, 13.065], [0.027, 7.488, 12.269], [7.486, 8.346, 10.49], [5.767, 2.323, 11.085], [6.97, 0.4, 12.57], [1.078, 7.179, 11.097], [9.304, 6.249, 5.422], [7.235, 2.443, 5.84], [7.643, 9.903, 6.241], [7.726, 0.898, 5.55], [9.003, 3.406, 9.469], [6.892, 5.118, 11.881], [0.268, 4.088, 5.505], [0.856, 7.983, 5.607], [8.293, 4.822, 23.782], [2.355, 4.306, 17.654], [1.748, 3.069, 23.406], [1.374, 6.267, 19.327], [8.29, 1.322, 23.778], [0.277, 10.07, 22.02], [9.663, 8.319, 22.307], [4.03, 1.312, 20.108], [4.242, 8.432, 20.257], [0.275, 3.071, 22.019], [6.02, 1.46, 17.672], [7.008, 8.468, 19.211], [9.537, 4.686, 20.178], [3.0, 10.077, 21.823], [7.106, 6.444, 17.581], [1.749, 10.07, 23.408], [1.749, 6.568, 23.402], [7.0, 6.569, 23.41], [2.577, 8.412, 18.478], [3.211, 3.028, 19.398], [4.415, 8.322, 22.304], [3.057, 10.045, 19.604], [3.043, 8.322, 23.774], [8.19, 9.994, 19.763], [8.041, 6.654, 19.594], [9.412, 10.057, 18.193], [6.996, 3.069, 23.406], [10.272, 1.336, 16.5], [8.195, 3.155, 19.697], [0.412, 4.701, 18.511], [0.6, 1.321, 23.834], [6.995, 4.888, 19.837], [3.044, 4.819, 23.772], [9.663, 1.32, 22.307], [0.318, 1.251, 18.468], [5.852, 8.324, 23.834], [5.525, 3.069, 22.016], [9.488, 6.327, 18.222], [9.394, 1.368, 20.153], [1.551, 0.69, 13.595], [8.734, 2.819, 16.239], [3.002, 6.571, 21.818], [4.454, 6.579, 17.927], [5.528, 6.572, 22.02], [4.41, 1.319, 22.306], [0.602, 4.823, 23.832], [9.404, 8.246, 20.2], [8.251, 10.07, 21.823], [6.998, 10.07, 23.406], [9.661, 4.82, 22.307], [8.294, 8.32, 23.78], [1.918, 4.6, 15.721], [0.602, 8.317, 23.833], [3.292, 6.773, 19.528], [8.682, 6.572, 16.222], [1.24, 2.88, 19.411], [9.58, 3.066, 18.173], [0.058, 4.844, 16.39], [7.442, 1.124, 16.259], [8.25, 6.57, 21.824], [0.278, 6.569, 22.012], [5.851, 4.82, 23.831], [7.178, 3.184, 17.807], [4.608, 2.86, 17.888], [4.414, 4.82, 22.302], [5.849, 1.319, 23.833], [2.996, 3.066, 21.819], [3.042, 1.322, 23.782], [4.084, 4.78, 19.995], [8.247, 3.074, 21.822], [6.911, 1.069, 19.371], [5.53, 10.071, 22.014], [10.042, 1.1, 13.005], [1.114, 10.22, 19.582], [4.636, 10.387, 17.344], [7.509, 8.402, 15.79], [2.991, 8.167, 14.323], [0.421, 8.211, 18.456], [10.144, 8.016, 16.389], [6.35, 9.11, 13.698], [2.243, 3.18, 14.395], [2.56, 6.256, 15.063], [8.006, 4.671, 15.597], [8.361, 4.529, 13.313], [9.181, 9.908, 15.98], [9.361, 9.428, 13.721], [7.797, 8.125, 12.134], [5.694, 8.209, 17.174], [4.895, 8.52, 15.159], [2.412, 0.969, 17.76], [5.669, 4.817, 18.123], [9.206, 2.598, 14.332]]}, "structure_after_r2SCAN": {"cell_angstrom": [10.5, 10.5, 29.0], "elements": "O O O Si O O Si Si O O O O O O Si O O Si Si O O O Si O O Si Si Si Si O O O Si Si O O O O O O O O O Si O Si O O O O O O Si Si Si O Si O Si O Si O O Si O Si Si O O O O O O O Hf O O O Hf O O O Hf O O O O Hf Hf Hf O Hf Hf Hf O Hf Hf O Hf O Hf Hf O O O Hf Hf O O O O O Hf O O O Hf O O O Hf Hf O Hf O Hf Hf O O O O O O O O O Hf O O O O O O O Sm O O O Sm Sm O Sm O O O Sm Sm O O Sm O O Sm O", "tags": "00101011101100111000011000001111010101111000110011001100011111110000110021212221121112122211212111211121221221111212221222212111111222112222121211111111111111111111", "positions_angstrom": [[1.993, 1.491, 8.76], [4.124, 2.274, 7.363], [2.532, 7.076, 11.74], [9.264, 4.665, 5.839], [8.823, 8.962, 9.858], [5.684, 2.677, 5.332], [4.743, 9.722, 9.408], [4.363, 2.039, 10.778], [4.261, 0.542, 10.179], [8.797, 4.752, 7.393], [8.771, 6.826, 13.951], [0.928, 8.314, 9.956], [2.145, 7.383, 7.823], [10.11, 0.345, 8.516], [6.278, 5.58, 10.317], [7.998, 0.87, 10.112], [3.609, 3.112, 9.786], [0.971, 0.713, 7.753], [4.201, 2.12, 5.757], [4.209, 0.537, 5.395], [8.827, 8.846, 5.848], [3.858, 2.024, 12.338], [8.696, 10.378, 9.075], [0.707, 1.694, 6.47], [6.186, 9.282, 5.828], [2.077, 8.446, 6.591], [9.853, 7.606, 6.158], [4.667, 9.713, 6.216], [2.996, 1.523, 13.617], [4.666, 8.139, 12.423], [8.326, 2.591, 11.88], [6.592, 4.569, 9.062], [0.854, 7.152, 8.788], [9.581, 3.337, 10.957], [7.365, 2.613, 7.462], [4.755, 6.197, 10.414], [4.688, 10.034, 7.805], [3.771, 8.524, 9.888], [9.728, 4.714, 11.748], [0.89, 5.949, 9.896], [2.173, 9.759, 16.011], [10.065, 7.369, 7.785], [2.804, 2.816, 5.184], [7.881, 3.848, 8.38], [3.875, 1.121, 14.979], [7.199, 1.514, 11.373], [1.689, 9.894, 7.195], [1.978, 3.761, 7.461], [0.29, 2.304, 11.145], [7.247, 6.833, 9.877], [3.549, 8.567, 5.915], [7.71, 10.076, 7.852], [4.018, 7.467, 11.099], [3.224, 0.427, 16.355], [2.926, 2.761, 8.33], [8.186, 3.61, 5.166], [1.425, 3.113, 6.076], [6.193, 9.243, 10.049], [9.216, 8.029, 12.94], [0.036, 7.427, 12.248], [7.468, 8.307, 10.411], [5.945, 2.375, 10.804], [6.789, 0.528, 12.556], [1.063, 7.127, 11.068], [9.304, 6.249, 5.422], [7.235, 2.443, 5.84], [7.643, 9.903, 6.241], [7.726, 0.898, 5.55], [8.97, 3.391, 9.47], [6.604, 5.045, 11.766], [0.268, 4.088, 5.505], [0.856, 7.983, 5.607], [8.66, 4.857, 23.546], [2.382, 4.34, 17.053], [2.116, 3.104, 23.17], [1.753, 6.301, 19.012], [8.658, 1.357, 23.542], [0.645, 10.105, 21.785], [10.031, 8.354, 22.071], [4.342, 1.402, 19.812], [4.656, 8.418, 20.018], [0.643, 3.106, 21.783], [6.191, 1.428, 17.406], [7.366, 8.408, 19.258], [9.902, 4.809, 19.952], [3.368, 10.112, 21.587], [7.431, 6.711, 17.46], [2.117, 10.105, 23.172], [2.117, 6.603, 23.166], [7.368, 6.604, 23.174], [3.07, 8.438, 18.255], [3.496, 3.048, 18.994], [4.783, 8.357, 22.068], [3.504, 10.064, 19.424], [3.411, 8.357, 23.538], [8.554, 9.981, 19.531], [8.436, 6.716, 19.408], [9.78, 10.14, 17.935], [7.364, 3.104, 23.171], [10.411, 1.493, 16.213], [8.587, 3.318, 19.54], [0.708, 4.81, 18.185], [0.968, 1.356, 23.598], [7.35, 4.959, 19.522], [3.411, 4.854, 23.537], [10.031, 1.355, 22.071], [0.591, 1.398, 18.182], [6.22, 8.358, 23.599], [5.893, 3.104, 21.78], [9.837, 6.402, 17.944], [9.645, 1.43, 19.888], [2.074, 0.25, 13.268], [8.882, 2.932, 16.099], [3.37, 6.606, 21.582], [4.692, 6.481, 17.661], [5.895, 6.606, 21.784], [4.778, 1.354, 22.071], [0.97, 4.858, 23.596], [9.863, 8.289, 19.947], [8.619, 10.105, 21.587], [7.366, 10.105, 23.171], [10.029, 4.855, 22.071], [8.661, 8.355, 23.544], [1.736, 4.468, 15.208], [0.97, 8.352, 23.597], [3.645, 6.724, 19.332], [8.864, 6.632, 16.05], [1.523, 3.065, 19.164], [9.875, 3.21, 17.937], [-0.055, 4.86, 15.982], [7.524, 1.235, 15.921], [8.618, 6.605, 21.588], [0.645, 6.604, 21.777], [6.219, 4.855, 23.595], [7.473, 2.939, 17.851], [4.863, 2.928, 17.469], [4.782, 4.855, 22.066], [6.217, 1.354, 23.597], [3.364, 3.1, 21.584], [3.41, 1.356, 23.546], [4.354, 4.748, 19.708], [8.615, 3.108, 21.587], [6.97, 0.549, 18.952], [5.897, 10.106, 21.778], [10.553, 1.364, 13.05], [1.588, 10.384, 19.203], [4.563, 10.5, 17.332], [7.519, 8.556, 15.621], [2.783, 8.314, 14.202], [0.86, 8.345, 18.028], [10.302, 8.046, 15.996], [6.27, 9.169, 13.658], [1.984, 2.753, 14.031], [2.347, 6.153, 14.62], [7.755, 4.71, 15.687], [8.126, 4.634, 13.241], [9.261, 10.015, 15.719], [9.518, 9.538, 13.462], [7.806, 8.177, 12.04], [5.745, 8.35, 17.188], [4.714, 8.63, 15.166], [2.539, 1.519, 17.371], [6.166, 4.84, 17.551], [9.35, 2.885, 14.206]]}, "notes_on_the_results": {"known_limit": "Where our DFT code holds a lanthanide's 4f shell in the core, it uses pslibrary's PAW files with an added f projector. That projector was set by agreement with VASP, so a repeat in VASP isn't wholly independent. "}, "run_times": ["melt and quench of 2 cells with the learned potential PET-MAD, 64 runs (164 atoms): 2,172 to 5,386 s each on 4 vCPUs (AMD EPYC, Intel Xeon).", "r²SCAN relaxation in our DFT code, 128 runs (164 atoms): 154 to 1,190 s each on 16 vCPUs (AMD EPYC, Intel Xeon).", "HSE06 single point in our DFT code, 4 runs (164 atoms): 457 to 624 s each on 16 vCPUs (AMD EPYC)."]}